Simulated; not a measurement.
{"material": "amorphous Hf₆₆Ba₁₈Al₁₆ oxide", "nominal_atomic_percent": {"Al": 5.84, "Ba": 6.57, "Hf": 24.09, "O": 63.5}, "how_its_cells_were_made": "The learned potential PET-MAD-S 1.6 cooled 6 melts of about 101 atoms (starting temperature 4300 to 4500 K) at 95 to 99 K/ps, with its pressure corrected to DFT's, to 45% of their starting temperature, and then to 300 K in a few ps. VASP, in r²SCAN+rVV10 without spin, then relaxed each glass's atoms and volume at 0 K. Springs kept the hot anions from pairing. So fast a quench leaves more disorder than a real glass has, and the composition may really crystallise or unmix.", "cell": "Number 2 of 6. One cell's values scatter about the glass's.", "atoms_in_the_cell": {"Al": 6, "Ba": 6, "Hf": 24, "O": 63}, "structure": {"method": "A learned potential's quench, last relaxed in r²SCAN+rVV10 by our DFT code.", "cubic_cell_side_angstrom": 11.082, "positions_angstrom": {"Al": [[9.54, 3.57, 6.45], [1.93, 7.97, 6.9], [7.38, 4.39, 10.32], [8.03, 1.33, 7.67], [5.43, 1.84, 9.11], [2.68, 2.7, 8.74]], "Ba": [[10.51, 10.28, 7.33], [7.8, 5.13, 3.77], [10.69, 5.69, 1.28], [2.49, 10.7, 9.17], [5.05, 6.93, 5.29], [4.5, 2.79, 4.68]], "Hf": [[5.83, 1.6, 1.37], [2.8, 5.55, 2.97], [10.26, 6.2, 7.42], [11.0, 8.2, 4.24], [4.71, 7.37, 8.72], [0.2, 0.25, 1.86], [2.32, 8.46, 1.68], [7.8, 7.79, 9.69], [0.16, 2.83, 4.06], [8.38, 8.65, 1.92], [11.04, 8.09, 9.9], [8.86, 2.52, 1.48], [6.86, 4.66, 7.47], [1.68, 4.52, 6.24], [8.96, 10.89, 10.58], [8.76, 0.34, 4.5], [5.38, 6.35, 1.34], [2.13, 5.24, 10.0], [1.97, 10.76, 4.78], [6.57, 9.88, 7.53], [10.62, 2.73, 9.67], [5.78, 10.48, 3.97], [5.37, 9.86, 11.01], [2.43, 2.9, 1.04]], "O": [[3.84, 7.43, 2.42], [2.78, 5.23, 0.94], [1.6, 3.82, 2.77], [6.81, 7.31, 2.27], [6.66, 7.9, 7.91], [9.84, 3.8, 2.77], [5.07, 9.66, 8.99], [7.72, 5.72, 9.21], [1.09, 7.73, 0.4], [5.57, 10.77, 1.9], [10.17, 7.52, 5.85], [1.16, 1.86, 8.95], [5.14, 0.9, 10.61], [9.71, 1.23, 2.88], [2.35, 4.3, 8.12], [8.19, 11.07, 6.48], [10.34, 10.13, 4.6], [9.26, 1.24, 8.93], [1.75, 0.04, 6.6], [3.51, 9.46, 0.42], [10.86, 4.44, 5.42], [6.69, 1.02, 4.37], [3.0, 5.26, 4.98], [1.31, 6.97, 3.08], [10.25, 1.41, 0.29], [7.78, 9.88, 3.44], [3.64, 7.99, 7.16], [1.15, 8.61, 8.33], [6.42, 3.34, 9.22], [8.94, 3.75, 10.88], [7.11, 2.84, 2.34], [1.72, 1.07, 0.86], [0.75, 3.78, 10.94], [1.15, 6.39, 6.83], [9.72, 10.1, 1.34], [6.15, 4.58, 5.63], [1.05, 1.07, 3.56], [3.24, 3.33, 10.3], [9.6, 7.48, 2.97], [7.96, 2.91, 7.04], [4.01, 1.83, 8.12], [5.77, 7.64, 10.64], [1.66, 8.73, 5.3], [3.23, 6.81, 9.85], [8.65, 5.26, 6.53], [6.46, 0.78, 8.17], [9.24, 7.62, 0.06], [0.34, 6.08, 9.42], [5.94, 9.44, 5.67], [1.23, 9.72, 2.74], [6.42, 4.91, 0.56], [8.1, 9.8, 8.96], [7.66, 1.16, 0.42], [9.78, 2.07, 5.39], [10.76, 10.08, 10.0], [1.8, 2.76, 5.38], [5.16, 5.68, 7.87], [4.84, 5.21, 2.95], [7.4, 9.46, 0.22], [3.87, 11.02, 4.32], [9.52, 7.69, 8.5], [10.42, 3.94, 7.97], [4.15, 2.46, 1.97]]}}, "density": {"method": "The volume that VASP's r²SCAN+rVV10 gave after the learned potential's quench.", "known_error": "It was 4% from the measured density (root mean square) in 45 oxide glasses and dense films.", "g_per_cm3": 7.66}, "thermal_conductivity": {"method": "Calculated by the harmonic theory of Allen and Feldman, in r²SCAN+rVV10 without spin, by our plane-wave PAW DFT code. That relaxed the cell's atoms again at its volume, to 0.003 eV/Å, and found its force constants by perturbation theory, at 500 eV and Γ. They were interpolated to 4×4×4 wavevectors, with the long-ranged forces of the Born charges. A mode's diffusivity sums its couplings to the others by the heat flux, and we gave that sum's delta function a Gaussian's standard deviation of 1.1 meV, which is four spacings of the lower half of the modes. The modes have Bose–Einstein statistics, and the structure is frozen at every temperature. Anharmonicity, the long free paths of sound waves, any electrons' heat and a film's interfaces are left out.", "known_error": "It usually reads low, and it failed its check on films. For about 55 bulk oxide glasses at room temperature, it gave a median 0.8 of the measured value, and 0.65 to 1.1 for eight in ten. About a quarter of those were measured as diffusivities, which we multiplied by our own heat capacities. For 19 oxide and nitride films the median was 0.8 too, but that range was 0.5 to 1.6, and it predicted the changes between one laboratory's films no better than assuming none. In–Zn and In–Ga–Zn oxides read 0.45 to 0.75, and no oxide of Hf or Zr could be checked. Other temperatures are nearly unchecked, and the cold values can be much lower still, as Si₃N₄'s was at 100 K.", "at_300_k_w_per_m_k": 0.698, "along_x_y_and_z_at_300_k_w_per_m_k": [0.731, 0.655, 0.709], "by_temperature_w_per_m_k": {"100 K": 0.351, "150 K": 0.479, "200 K": 0.576, "250 K": 0.647, "300 K": 0.698, "400 K": 0.762, "500 K": 0.799, "600 K": 0.82}}, "dielectric_response": {"method": "Perturbation theory in r²SCAN+rVV10 by our DFT code, on a shifted 2×2×2 mesh, with the ions' part from the harmonic modes at Γ. One soft mode can dominate that part in a cell.", "known_error": "These weren't themselves checked against measurements. In 356 oxide cells both constants were a median 2% above those of a method in VASP, whose static constant erred by about 25% against measured oxides. That one was 1.6 to 1.8 times too high for five of nine films with much La or Zr, and only 0.4 to 0.6 of the four highest measured constants, those of Nb₂O₅, SrTa₂O₆, LaLuO₃ and a bismuth borate.", "electronic_dielectric_constant": 3.85, "static_dielectric_constant": 17.9, "mean_born_charges_e": {"Al": 2.85, "Ba": 2.79, "Hf": 4.82, "O": -2.37}}, "run_times": ["r²SCAN+rVV10 relaxation, perturbation theory with a field and Allen–Feldman sums in our DFT code (99 atoms): 904 s on 16 vCPUs (AMD EPYC)."]}